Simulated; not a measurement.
{"formula": "HfNbMn2", "space_group": "I4/mmm", "property": "Bader charges", "method": {"name": "r²SCAN, with Bader's analysis of the density", "program": "our DFT code", "known_error": "In our tests on over 100 crystals, our DFT code's and VASP's mean charges of an element differed by 0.01 e in the median, and by about 0.3 e at most, in perchlorates, where our DFT code's match a calculation with all the electrons."}, "notes": ["A Bader charge is not an oxidation state: in a salt it's usually smaller, and in an alloy it also counts how the atoms share the space.", "Our own script averages the atoms' charges, and gives any maximum of the density on a bond between two like atoms of a non-metal or metalloid to those atoms.", "Electrons between the atoms, as in an electride, count as an atom's unless the density has a maximum there.", "The values leave out spin–orbit coupling.", "The remaining notes are on the crystal's structure and ground state.", "r²SCAN can give a metal moments that are too large, or that the real one lacks, and can choose the wrong order.", "r²SCAN's large moments on Mn made several metals' volumes over 5% too large in our tests."], "caution": "The crystal's structure or ground state is in some doubt; see the notes after the results.", "values": {"mean_charges_e": {"Hf": 0.91, "Nb": -0.08, "Mn": -0.41}, "mean_basin_volumes_Å3": {"Hf": 16.1, "Nb": 19.3, "Mn": 16.4}}, "structure": {"cell": {"a": 4.166, "c": 7.847}, "sites": [["Hf", "2a", 0, 0, 0], ["Nb", "2b", 0, 0, 0.5], ["Mn", "4d", 0, 0.5, 0.25]], "relaxed_in": "r²SCAN", "starting_structure": "a calculated one from the Alexandria database"}, "ground_state": {"method": "r²SCAN", "program": "our DFT code", "energy_above_hull_meV_per_atom": 125, "magnetic_order": "antiferromagnetic"}, "notes_on_the_results": {"notes": ["The remaining notes are on the crystal's structure and ground state.", "The crystal's relaxation began in space group Fm-3m with 4 atoms in the primitive cell, and didn't keep that symmetry.", "Against the structure on which the magnetic orders were first compared, the lowest one's relaxation strains the crystal by up to 17.2%."]}, "run_times": {"this_property": ["Our DFT code, r²SCAN single point with Bader charges (8 atoms, 648 k-points, spin-polarised): 48 s on 4 vCPUs (AMD EPYC)."]}}